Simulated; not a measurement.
{"formula": "Sb2S3", "space_group": "Pnma", "property": "lattice thermal conductivity", "of": {"temperature_K": 300}, "method": {"name": "the phonons' Boltzmann equation with three-phonon, four-phonon and isotope scattering, and wave-like tunnelling between branches, on forces from r²SCAN+rVV10", "program": "Our DFT code, phono3py 4.13 and FourPhonon 1.3, with our own scripts for the force constants", "known_error": "In our test of r²SCAN+rVV10 near 300 K on 14 crystals of layers or chains, and none of molecules, it was typically a factor of 1.4 from the measured value, and mostly too high."}, "notes": ["The conductivity is a mean over directions, for the perfect lattice as it is at 0 K, whether or not that survives to this temperature.", "The force constants were fitted to the forces in 70 randomly displaced supercells, with Born charges found by perturbation theory in our DFT code with r²SCAN.", "The strongest bonds set the cubic forces' share, which says little of a loosely held atom.", "The carriers' medians are weighted by the heat that each mode carries, and that of the free path needn't be the product of the other two. These medians follow whichever modes still carry the heat, so more scattering can raise them.", "The carriers' speed along a direction is only its part that way, and the figures that name no direction are of the mean.", "Branches are counted from the lowest at each wavevector.", "The phonons' mesh has 325 wavevectors, and a listed mode's share of the heat is that of all its equivalent wavevectors together. The modes nearest Γ also stand for the longer waves that the mesh misses, so their shares, and those of the lowest frequencies, depend on the mesh.", "Tunnelling between branches is in the conductivity, and is left out of the shares of the heat and of the medians. Tunnelling isn't calculated again for any figure in grains, with one isotope or without four-phonon scattering.", "The grains' walls are taken to scatter every phonon.", "Wavevectors q are in the reciprocal axes of the conventional cell.", "The values leave out spin–orbit coupling.", "The remaining notes are on the crystal's structure and ground state.", "The gap in r²SCAN+rVV10 is typically 20 to 30% too narrow, by our tests."], "caution": "Some of these results are doubtful; see the notes after them.", "values": {"conductivity_W_per_m_K": 1.4, "conductivity_by_axis_W_per_m_K": {"a": 0.57, "b": 2.6, "c": 0.87}, "isotopically_pure_conductivity_W_per_m_K": 1.4, "conductivity_in_100_nm_grains_W_per_m_K": 1.1, "lattice_thermal_diffusivity_mm2_per_s": 0.87, "isochoric_heat_capacity_MJ_per_m3_K": 1.57, "heat_carriers": {"median_free_path_nm": 13, "median_speed_km_per_s": 1.9, "median_lifetime_ps": 7.0, "percent_of_heat_capacity_that_carries_half_the_heat": 1.2}, "heat_carriers_along_the_best_direction": {"median_speed_km_per_s": 1.8, "median_lifetime_ps": 4.5, "percent_of_heat_capacity_that_carries_half_the_heat": 1.7}, "heat_carriers_along_the_worst_direction": {"median_speed_km_per_s": 1.4, "median_lifetime_ps": 22, "percent_of_heat_capacity_that_carries_half_the_heat": 0.08}, "frequency_below_which_heat_is_carried_cm-1": {"50%": 33, "90%": 112}, "percent_of_heat_by_frequency_cm-1": {"0 to 20": 25, "20 to 40": 33, "40 to 60": 14, "60 to 80": 10, "80 to 100": 5, "100 to 120": 4, "120 to 140": 2, "140 to 160": 2, "160 to 180": 1, "over 180": 4}, "percent_of_heat_by_branch": {"1": 19, "2": 19, "3": 17, "4": 4, "5": 6, "6": 2, "7 to 60": 34}, "modes_that_carry_the_most_heat": [{"branch": 3, "at": "q = (0, 1/13, 0)", "equivalent_wavevectors": 2, "frequency_cm-1": 30, "speed_km_per_s": 4.3, "lifetime_ps": 22, "percent_of_heat": 4.0}, {"branch": 3, "at": "q = (1/5, 1/13, 0)", "equivalent_wavevectors": 4, "frequency_cm-1": 31, "speed_km_per_s": 3.9, "lifetime_ps": 15, "percent_of_heat": 3.6}, {"branch": 3, "at": "q = (1/5, 0, 0)", "equivalent_wavevectors": 2, "frequency_cm-1": 16, "speed_km_per_s": 2.6, "lifetime_ps": 45, "percent_of_heat": 2.5}, {"branch": 2, "at": "q = (1/5, 0, 0)", "equivalent_wavevectors": 2, "frequency_cm-1": 10, "speed_km_per_s": 1.7, "lifetime_ps": 92, "percent_of_heat": 2.1}, {"branch": 2, "at": "q = (0, 1/13, 0)", "equivalent_wavevectors": 2, "frequency_cm-1": 17, "speed_km_per_s": 2.5, "lifetime_ps": 32, "percent_of_heat": 2.0}, {"branch": 1, "at": "q = (0, 1/13, 0)", "equivalent_wavevectors": 2, "frequency_cm-1": 11, "speed_km_per_s": 1.9, "lifetime_ps": 53, "percent_of_heat": 2.0}, {"branch": 2, "at": "q = (1/5, 1/13, 0)", "equivalent_wavevectors": 4, "frequency_cm-1": 19, "speed_km_per_s": 2.2, "lifetime_ps": 25, "percent_of_heat": 1.9}, {"branch": 3, "at": "q = (1/5, 0, 1/5)", "equivalent_wavevectors": 4, "frequency_cm-1": 24, "speed_km_per_s": 2.7, "lifetime_ps": 16, "percent_of_heat": 1.7}], "heat_capacity_weighted_anharmonic_linewidth_percent_of_frequency": 6.2, "cubic_forces_at_classical_thermal_displacements_percent_of_harmonic": 17, "four_phonon_percent_of_heat_carrying_phonons_scattering": 14, "tunnelling_percent_of_conductivity": 20}, "measured": ["Measured: thermal conductivity 1.3 W/(m K) (300 K)."], "structure": {"cell": {"a": 11.472, "b": 3.841, "c": 11.215}, "sites": [["Sb", "4c", 0.029, 0.25, 0.1734], ["Sb", "4c", 0.3525, 0.25, 0.9652], ["S", "4c", 0.0496, 0.25, 0.6224], ["S", "4c", 0.2048, 0.25, 0.3092], ["S", "4c", 0.376, 0.25, 0.5607]], "relaxed_in": "r²SCAN+rVV10", "starting_structure": "a measured one from the Crystallography Open Database"}, "ground_state": {"method": "r²SCAN+rVV10", "program": "our DFT code", "energy_above_hull_meV_per_atom": 0, "magnetic_order": "none"}, "notes_on_the_results": {"notes": ["Across weak bonds the value is the least sure: in three layered crystals, other random supercells moved it by 11 to 24%, and the ratio of the best direction to the worst by up to 37%. The middle principal value, 0.87, may be too high, since 29% of it is tunnelling between modes, which this method overestimates across weakly bound chains or molecules.", "The conductivity would be 16% higher without four-phonon scattering, and 1% lower in the relaxation-time approximation.", "Our own correction for the longest sound waves, which phono3py's mesh samples poorly, gives 11% of the conductivity.", "At 300 K its phonons are strongly damped. Heat then also shifts their frequencies, which is left out, and can change the value by a third or more.", "A separate calculation of its harmonic spectrum, by frozen waves, found no imaginary mode at its own wavevectors.", "The remaining notes are on the crystal's structure and ground state.", "Only estimates put some other structures of this formula higher, so one may still be lower. They rest partly on a stored DFT result in ABINIT's r²SCAN, shifted by a fit to the scale of our DFT code's r²SCAN+rVV10, and partly on a structure that a learned potential relaxed, and DFT didn't."]}, "run_times": {"this_property": ["Drawing of randomly displaced supercells: 2 s on 4 vCPUs (AMD EPYC).", "Our DFT code, r²SCAN+rVV10 single point, 74 runs: from 14 s (60 atoms, 2×2×2 k-mesh) to 44 s (100 atoms, 2×2×2 k-mesh) on 16 vCPUs (AMD EPYC), summing to 29 min.", "Our DFT code, r²SCAN DFPT permittivity and Born charges with their ground state (20 atoms, 32 k-points, 32-point k-mesh for the density and further k-points of its own for the field's response): 79 s on 16 vCPUs (AMD EPYC).", "phono3py and FourPhonon, phonon Boltzmann transport with three-phonon scattering and randomly sampled four-phonon processes, after a fit of force constants to given forces (20 atoms, 325 three-phonon q-points): 6.6 min on 16 vCPUs (AMD EPYC).", "Together these used 9.8 vCPU-hours."]}}